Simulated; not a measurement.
{"formula": "ZnHfN2", "space_group": "P3m1", "property": "phonon spectrum", "method": {"name": "harmonic phonons by finite displacements in r²SCAN", "program": "The DFT code for the forces and phonopy 4.13 for the interpolation, with our own scripts for the force constants and sums", "known_error": "In our tests of r²SCAN on insulators without moments, the highest optical frequency at Γ, without any longitudinal shift, was typically 1.3% from the measured one (91 crystals) and the entropy at 298 K 1.2% (62), with nine in ten within about 6 and 4%, but one soft polar mode was 30% too low."}, "notes": ["The force constants are from frozen waves at 8 distinct wavevectors, on a superlattice that is at least 10 Å across.", "The LO–TO splitting is from Born charges and ε∞ found by perturbation theory with r²SCAN.", "The optical frequencies at Γ are without the shift of the longitudinal modes.", "The sums over the modes are given whether or not the crystal survives to each temperature, and leave out anharmonicity and thermal expansion.", "An instability between the calculated wavevectors could be missed, as could a weak one to a uniform strain.", "The Debye temperature is that of a Debye spectrum with the same mean frequency, and can lie far from the usual one, which rests on the sound waves.", "The dispersion's lines are in the reciprocal axes of the conventional cell, and run from Γ up to the wave that doubles the primitive cell. A point with * is interpolated, which is least sure for the lowest branches, and can make a real mode imaginary. At ζ = 0 the longitudinal modes have their shift for that direction.", "The values leave out spin–orbit coupling.", "The remaining notes are on the crystal's structure and ground state.", "The gap in r²SCAN is typically 20 to 30% too narrow, by our tests."], "caution": "The crystal's structure or ground state is in some doubt; see the notes after the results.", "values": {"has_imaginary_modes": false, "highest_frequency_cm-1": 751, "optical_frequencies_at_gamma_cm-1": [89, 89, 270, 270, 275, 435, 500, 500, 708], "highest_longitudinal_frequency_at_gamma_cm-1": 751, "frequencies_at_zone_boundary_cm-1": {"A": [47, 47, 89, 89, 148, 241, 294, 294, 493, 493, 583, 751], "L": [89, 103, 122, 163, 194, 269, 390, 424, 499, 515, 629, 680], "M": [95, 96, 126, 164, 215, 252, 401, 451, 490, 526, 643, 667]}, "dispersion_cm-1": {"(ζ, 0, 0)": {"ζ = 0": [0, 0, 0, 89, 92, 270, 275, 435, 478, 500, 644, 708], "ζ = 1/8*": [41, 46, 90, 97, 113, 267, 296, 410, 497, 501, 646, 701], "ζ = 1/4": [76, 77, 111, 130, 177, 247, 345, 403, 496, 523, 649, 685], "ζ = 3/8*": [92, 93, 121, 154, 215, 240, 383, 431, 494, 527, 647, 671], "ζ = 1/2": [95, 96, 126, 164, 215, 252, 401, 451, 490, 526, 643, 667]}, "(ζ, ζ, 0)": {"ζ = 0": [0, 0, 0, 89, 92, 270, 275, 435, 478, 500, 644, 708], "ζ = 1/6*": [83, 96, 111, 146, 187, 240, 384, 404, 497, 524, 645, 678], "ζ = 1/4": [91, 122, 137, 172, 214, 230, 424, 456, 513, 522, 641, 658], "ζ = 1/3*": [90, 136, 142, 192, 212, 224, 448, 460, 521, 531, 643, 650], "ζ = 1/2": [95, 96, 126, 164, 215, 252, 401, 451, 490, 526, 643, 667]}, "(0, 0, ζ)": {"ζ = 0": [0, 0, 0, 89, 89, 270, 270, 276, 500, 500, 583, 751], "ζ = 1/8*": [19, 19, 50, 89, 89, 272, 273, 273, 499, 499, 583, 751], "ζ = 1/4*": [34, 34, 89, 89, 96, 262, 282, 282, 496, 496, 583, 751], "ζ = 3/8*": [44, 44, 89, 89, 133, 249, 291, 291, 494, 494, 583, 751], "ζ = 1/2": [47, 47, 89, 89, 148, 241, 294, 294, 493, 493, 583, 751]}}, "density_of_states": {"bin_width_cm-1": 40, "percent_of_modes": [0, 3, 17, 11, 8, 5, 7, 1, 1, 3, 9, 4, 12, 4, 0, 6, 6, 3, 1]}, "mean_frequency_cm-1": 336, "mean_frequency_by_element_cm-1": {"Zn": 166, "Hf": 147, "N": 515}, "debye_temperature_of_the_mean_frequency_K": 644, "widest_gap_cm-1": 46, "branch_groups": [{"branches": 5, "range_cm-1": [0, 217], "kinetic_energy_percent": {"Hf": 50, "Zn": 47}}, {"branches": 5, "range_cm-1": [224, 537], "kinetic_energy_percent": {"N": 79, "Zn": 12}}, {"branches": 2, "range_cm-1": [583, 751], "kinetic_energy_percent": {"N": 97}}], "zero_point_energy_meV_per_atom": 62.4, "vibrational_free_energy_meV_per_atom": {"50 K": 62, "100 K": 60, "200 K": 49, "298 K": 30, "600 K": -65, "1000 K": -246}, "vibrational_entropy_J_per_K_mol_atoms": {"50 K": 1.9, "100 K": 6.5, "200 K": 15.0, "298 K": 22.1, "600 K": 37.2, "1000 K": 49.4}, "isochoric_heat_capacity_J_per_K_mol_atoms": {"50 K": 4.2, "100 K": 9.2, "200 K": 15.7, "298 K": 19.4, "600 K": 23.2, "1000 K": 24.3}, "isochoric_specific_heat_at_298_K_J_per_g_K": 0.286, "mean_on_site_force_constant_N_per_m": {"Zn": 133, "Hf": 297, "N": 230}, "rms_displacement_along_one_axis_at_298_K_Å": {"Zn": 0.083, "Hf": 0.06, "N": 0.064}, "rms_displacement_along_one_axis_at_0_K_Å": {"Zn": 0.043, "Hf": 0.028, "N": 0.051}, "rms_displacement_by_axis_at_298_K_Å": {"Zn": {"c": 0.06, "perpendicular to c": 0.092}, "Hf": {"c": 0.068, "perpendicular to c": 0.056}, "N": {"c": 0.063, "perpendicular to c": 0.065}}}, "structure": {"cell": {"a": 3.246, "c": 5.281}, "sites": [["Zn", "1a", 0, 0, 0], ["Hf", "1b", "1/3", "2/3", 0.4493], ["N", "1a", 0, 0, 0.6345], ["N", "1c", "2/3", "1/3", 0.1946]], "relaxed_in": "r²SCAN", "starting_structure": "a calculated one from the Materials Project"}, "ground_state": {"method": "r²SCAN", "program": "dft", "energy_above_hull_meV_per_atom": 0, "magnetic_order": "none"}, "notes_on_the_results": {"notes": ["The zone's boundary is listed only where a wave doubles the cell. The softest mode there has 80% of its kinetic energy on Hf and 14% on Zn, and moves the atoms mostly perpendicular to c. Hf moves furthest.", "The remaining notes are on the crystal's structure and ground state.", "Learned potentials relaxed some other structures of this formula and put them higher, and DFT didn't calculate them, so one may still be lower."]}, "run_times": {"this_property": ["r²SCAN single point, 29 runs: from 8 s (4 atoms, 576 k-points) to 27 s (8 atoms, 288 k-points) on 4 vCPUs (AMD EPYC), summing to 9.9 min.", "r²SCAN single point, 28 runs (16 atoms, 144 k-points): 12 to 21 s each on 16 vCPUs (AMD EPYC), summing to 7.7 min.", "r²SCAN DFPT permittivity and Born charges with their ground state (4 atoms, 375 k-points, further k-points of its own for the field's response): 14 s on 4 vCPUs (AMD EPYC).", "phonopy, phonon spectrum and thermal properties from given force constants (4 atoms): 2 s on 4 vCPUs (AMD EPYC).", "phonopy, phonon density of states from given force constants (4 atoms): 1 s on 4 vCPUs (AMD EPYC).", "phonopy, phonon dispersion from given force constants (4 atoms): 2 s on 4 vCPUs (AMD EPYC).", "Together these used 2.7 vCPU-hours."]}}